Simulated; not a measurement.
{"formula": "RhPdSi", "space_group": "F-43m", "property": "orbital make-up of the electronic states", "method": {"name": "r²SCAN, with Löwdin's projections of the states", "program": "our DFT code", "known_error": "In our tests on 61 crystals, our DFT code and VASP agreed within 0.05 eV on a centre and 1 point on a share nine times in ten, but another choice of orbitals often changes a share by 10 to 60% of itself, and typically moves a centre by 0.1 eV, or by 0.3 for an early metal's d and 0.7 for a metal's p."}, "notes": ["Our DFT code projects the states on free atoms' orbitals, made orthogonal by Löwdin's method, and our own script averages over energy, so counts and shares are approximate.", "A shell's centre is the mean energy of the middle 80% of its filled states, over all its element's atoms, and its marks are the means around their 10% and 90% points. Its count includes its share of the bonds, so a formally empty shell has one too.", "Energies are from the Fermi level, and states are counted down to −12 eV, or −17 for Si 3p. A shell may have gaps between its marks, so its centre is a mean and needn't be a level. Weight in a distant band can pull a mark far out, and the centre too.", "Densities of states are of both spins, and are converged to about 5%, except beside narrow peaks and in dips. Those at the Fermi level are averaged over about 0.1 eV, so beside a steep edge they take in its tail.", "The rest of the states lies in shells that aren't named, such as most elements' outer s, or in no orbital, as between the atoms. Most metals' empty p shells aren't projected on, so their neighbours' counts and shares take in part of that weight."], "values": {"filled_shells": {"Rh 4d": {"electrons_per_atom": 8.5, "centre_eV": -2.59, "lower_mark_eV": -5.2, "upper_mark_eV": -0.9}, "Pd 4d": {"electrons_per_atom": 9.2, "centre_eV": -3.72, "lower_mark_eV": -5.6, "upper_mark_eV": -1.6}, "Si 3p": {"electrons_per_atom": 2.6, "centre_eV": -4.38, "lower_mark_eV": -6.0, "upper_mark_eV": -1.6}}, "states_at_the_fermi_level_per_eV_per_atom": 0.39, "mean_states_per_eV_per_atom_in_ranges_from_the_fermi_level": {"−1.5 to 0 eV": 0.66, "−0.3 to 0 eV": 0.45, "0 to 0.3 eV": 0.27, "0 to 1.5 eV": 0.24}, "shares_at_the_fermi_level_percent": {"Rh 4d": 48, "Pd 4d": 20, "Si 3p": 18, "the rest": 13}, "states_at_the_fermi_level_per_eV_per_atom_of_its_element": {"Rh 4d": 0.56, "Pd 4d": 0.24, "Si 3p": 0.21}}, "structure": {"cell": {"a": 5.612}, "sites": [["Rh", "4a", 0, 0, 0], ["Pd", "4b", 0.5, 0.5, 0.5], ["Si", "4c", 0.25, 0.25, 0.25]], "relaxed_in": "r²SCAN", "starting_structure": "a calculated one from the Alexandria database"}, "ground_state": {"method": "r²SCAN", "program": "our DFT code", "energy_above_hull_meV_per_atom": 0, "magnetic_order": "none"}, "notes_on_the_results": {"notes": ["Within 1.5 eV of the Fermi level the density of states, per eV and atom and averaged over about 0.1 eV, is highest (1.25) at the lower end of that range. Within 1.5 eV of the Fermi level it is lowest (0.16) at +0.65 eV."]}, "run_times": {"this_property": ["Our DFT code, r²SCAN single point with density of states (3 atoms, 11×11×11 k-mesh, 20×20×20 k-mesh for the density of states): 14 s on 4 vCPUs (AMD EPYC)."]}}